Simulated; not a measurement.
{"property": "capture of carriers at a defect's level", "host": "rutile TiO₂", "formula": "TiO2", "space_group": "P4_2/mnm", "defect": "Ir on a site of Ti", "symbol": "Ir_Ti", "level": "(+2/+1)", "series": ["Capture at the levels of Ir_Ti in rutile TiO₂", "Capture at the (+2/+1) level of Ir_Ti in rutile TiO₂, alone and with a neighbouring defect", "Capture at the (+2/+1) level of defects on a site of Ti in rutile TiO₂", "Capture at the (+2/+1) level of Ir on a cation's site, in several hosts"], "method": "Every value is calculated by DFT, and not measured, in our plane-wave PAW DFT code. Each is under its method's name: the screened hybrid HSE06; DD-r²SCAN, which is r²SCAN with a share of 1/ε∞ = 0.143 of unscreened exact exchange; the middle-range hybrid HISS; or plain r²SCAN, whose gap is too narrow. The cell has 144 sites, on r²SCAN's lattice, with one mean-value k-point and smooth cutoffs centred on 510 eV (HSE06 and HISS) and 570 eV (DD-r²SCAN and r²SCAN). Each charge's start came from a search of many sites, shapes and spins in r²SCAN and HSE06. HSE06 relaxed those starts. To find two states that a downhill path joins, one charge's structure is then given the other charge and relaxed. Each method relaxed both states at those spins, and followed each along the line through the minima, with closed shells kept unpolarised. Lower electronic states were searched for at both minima's structures, and not at the other points. The points take a looser SCF tolerance than the default, which moved a test's energy by under 0.2 meV. Where the carrier leaves its orbital on the defect, the difference of the two curves is extended as a straight line. Levels have Kumagai and Oba's correction (Phys. Rev. B 89, 195205), and count from that method's own band edges. The ions beyond the cell are added, as a second vibration that a point charge displaces, to the relaxation energies, Huang–Rhys factors, light, barriers and cross-sections. Cross-sections follow Alkauskas, Yan and Van de Walle (Phys. Rev. B 90, 075202), on each method's anharmonic curves. All take HSE06's electron–phonon coupling with the bands within 26 meV of the edge, uncorrected for the cell's charge, and a point charge's Sommerfeld factor at HSE06's harmonic mean mass. That analysis is by our own code. There is no spin–orbit coupling, dispersion term, vibrational entropy or narrowing of the gap by vibrations.", "lab_check": {"result": "This kind missed most of the marks that were set before it was compared with measurements. Only its levels passed. The figures are HSE06's, mostly for Si, Ge and GaN, and no gate oxide or silicon nitride was checked.", "levels": "Passed in HSE06 and DD-r²SCAN, and missed in the other two. 55 of 57 were found, and missed by 0.13 eV on average (10% of the gap), and by up to 0.67. DD-r²SCAN's missed by 0.13, HISS's by 0.18 and r²SCAN's by 0.28. Differences within a host missed by 0.14 eV, which is 90% of their mean size, though those over 0.2 eV had the right sign in 93% of pairs. The only three in oxides (Ga₂O₃ and ZnO) were all about 0.4 eV too shallow (34 to 71% of their depth). HSE06's gaps of GaN and AlN are 8% too narrow, and the other hybrids' 5 to 16% too wide. Oxides' gaps may be further off.", "relaxation_energies": "Missed. 20 were too large by 0.17 eV on average (53% of the measured mean), as an offset and not a factor, and the other hybrids' were larger still. In GaN about 0.07 eV of that comes from how the measured ones are defined. Changes within a host were good to 28%, and those over 0.1 eV had the right sign in 96% of pairs. Ten phonon energies were 37% too low, largely as they leave out the ions beyond the cell.", "light": "Missed. All 16 energies were too low, by 0.45 eV on average (17%; DD-r²SCAN's missed by 12% and HISS's by 11%) and by up to 1.3 in ZnO, though changes over 0.2 eV within a host all had the right sign. Ten widths in GaN were within 11% on average, but their order was unreliable.", "cross_sections": "Missed badly. 30 of 44 got a value. The 16 that release under three times their relaxation energy were off by a median factor of 10, and by up to 10⁵. The other 14 were off by a median factor of about 6,000, and by up to 10¹⁰ or more, nearly all too low, as were all 7 at attractive centres.", "barriers": "Missed. The cross-sections' own had a value for only 11, which missed by 0.02 eV on average, or as much as their size. Of the 16 classical barriers on the curves, 8 were under 0.1 eV, and the rest were 0.12 to 2.3 eV. So a high barrier or a small cross-section here doesn't show that the real capture is slow."}, "known_error": "A random sample, of 69 levels of 25 defects, was repeated in HSE06 in a cell about twice as large, at one k-point. In gaps over 2 eV the levels moved by 0.3% of the gap on average, the relaxation energies by 1.5% of their mean and the barriers by 5% of theirs. In narrower gaps those were 1.3%, 7% and 27%, the last mostly in a few cases. Cross-sections typically moved under twofold, but at worst by over 10⁵ (in Ge). By the later, fuller set of those repeats, about one in nine distances between the minima, and one in seven Huang–Rhys factors, moved by 10% or more. Searching 26 crossings in all coordinates changed their barriers by about 20% of their mean, and lowered 5 by over 0.1 eV. In a small cell, VASP's HSE06 repeated 172 sums of the two relaxation energies to 0.3% of their mean in the wider gaps, and to 0.5% in the narrower. In one more it ended in another electronic state, and was 55% higher. A barrier that rests on an extended curve is rough. Searching 47 defects again, with three times the random moves, found a state that was over 0.1 eV lower at 5 of their 154 stable charges (3%), all in oxides.", "definitions": "Q is the mass-weighted distance along the straight line from the higher charge's minimum (x = 0) to the lower's (x = 1). A charge's relaxation energy is its energy at the other's structure above its own minimum. Its phonon energy is from the cell's curvature along Q about that minimum, and its Huang–Rhys factor counts the phonons in its relaxation. A barrier on the curves is the least classical energy at which the two states meet, with the carrier at its band's edge. Tunnelling or a crossing off the line can make a real activation energy far lower, and a repulsive centre's field adds to it. Marcus's is (released − λ)²/4λ, for the mean relaxation energy λ, where the two are within twofold. A capture is inverted if it releases more than the final charge's relaxation energy. Light's energies are vertical ones, between the level and that band's edge. They're given where they lie in the gap and both charges keep the carrier on the defect, and don't show that it glows. A width is at half height, for a Gaussian. It takes one vibration along the line for all those in the cell, and so is narrower than they would give wherever soft and stiff ones both take part. A cross-section is for direct capture by many phonons alone, into one final structure, and is the coefficient over √(3kT/m), with the density-of-states mass. It leaves out capture through excited or hydrogen-like states, other vibrations, Auger capture and light, so a real one can be far larger. The carrier is taken to be in its band, though many oxides trap holes by themselves. A host's atom between the sites, with an empty site beside it, has sometimes just swung aside by about 1 Å, with its bonds whole. A small v is a vacancy.", "notes_with_values_in_HSE06_unless_they_name_another_method": ["This host has a very soft polar vibration, so its values depend more than most on the cell and the lattice.", "In this host HSE06 traps a hole with no defect, about 0.23 eV from its band's edge, and an electron about 0.21 eV from its own. So a defect binds one only by as much as its level is deeper than that."], "band_gap_eV": {"HSE06": 3.42, "DD-r²SCAN": 3.47, "HISS": 4.16, "r²SCAN": 2.22}, "level_above_valence_band_eV": {"HSE06": 1.02, "DD-r²SCAN": 1.1, "HISS": 1.24, "r²SCAN": 0.57}, "distance_between_the_minima_u½Å": {"HSE06": 1.71, "DD-r²SCAN": 1.59, "HISS": 1.52, "r²SCAN": 1.27}, "longest_move_of_an_atom_Å": {"HSE06": 0.09, "DD-r²SCAN": 0.09, "HISS": 0.09, "r²SCAN": 0.08}, "part_of_each_relaxation_energy_from_ions_beyond_the_cell_eV": 0.26, "states": [{"charge": 2, "net_spin_μB": 3, "structure_in_HSE06": "One Ir lies on a 6-fold site of Ti, with 6 O at 1.89 to 1.96 Å.", "relaxation_energy_eV": {"HSE06": 0.82, "DD-r²SCAN": 0.8, "HISS": 0.89, "r²SCAN": 0.69}, "phonon_energy_meV": {"HSE06": 42, "DD-r²SCAN": 44, "HISS": 50, "r²SCAN": 49}, "Huang_Rhys_factor": {"HSE06": 16.0, "DD-r²SCAN": 15.0, "HISS": 15.0, "r²SCAN": 11.0}}, {"charge": 1, "net_spin_μB": 2, "structure_in_HSE06": "One Ir lies on a 6-fold site of Ti, with 6 O at 1.89 to 1.97 Å.", "relaxation_energy_eV": {"HSE06": 0.87, "DD-r²SCAN": 0.85, "HISS": 0.95, "r²SCAN": 0.73}, "phonon_energy_meV": {"HSE06": 41, "DD-r²SCAN": 44, "HISS": 50, "r²SCAN": 49}, "Huang_Rhys_factor": {"HSE06": 17.0, "DD-r²SCAN": 16.0, "HISS": 17.0, "r²SCAN": 12.0}}], "electron_capture": {"reaction": "Ir_Ti(+2) + e⁻ → Ir_Ti(+1)", "centre": "attractive", "energy_released_eV": {"HSE06": 2.4, "DD-r²SCAN": 2.38, "HISS": 2.91, "r²SCAN": 1.64}, "barrier_rests_on_an_extended_curve_in": "HSE06, DD-r²SCAN and r²SCAN", "Marcus's_barrier_eV": {"HSE06": 0.72, "DD-r²SCAN": 0.73, "HISS": 1.08, "r²SCAN": 0.31}, "emitted_light_eV": {"HSE06": 1.53, "DD-r²SCAN": 1.53, "HISS": 1.96, "r²SCAN": 0.91}, "its_width_at_0_K_eV": {"HSE06": 0.53, "DD-r²SCAN": 0.53, "HISS": 0.58, "r²SCAN": 0.52}, "absorbed_light_that_frees_the_carrier_eV": {"HSE06": 3.22, "DD-r²SCAN": 3.18, "HISS": 3.81}, "doubts_on_the_cross_section": "An attractive centre often captures much faster through its hydrogen-like states.", "direct_multiphonon_cross_section_at_300_K_cm²": {"HSE06": 1.8e-21, "DD-r²SCAN": 1.8e-21, "HISS": 1.3e-23, "r²SCAN": 1.7e-18}, "its_range_among_the_hybrids_in_decades": 2.1, "in_HSE06": {"coupling_eV_per_u½Å": 0.0086, "coupling_taken_at": "Ir_Ti(+1)", "Sommerfeld_factor_at_300_K": 1.3, "coefficient_at_300_K_cm³_per_s": 2.2e-14, "cross_section_cm²": {"150 K": 6.4e-22, "450 K": 7.7e-21}, "its_activation_energy_near_300_K_eV": 0.07}}, "hole_capture": {"reaction": "Ir_Ti(+1) + h⁺ → Ir_Ti(+2)", "centre": "repulsive", "energy_released_eV": {"HSE06": 1.02, "DD-r²SCAN": 1.1, "HISS": 1.24, "r²SCAN": 0.57}, "barrier_rests_on_an_extended_curve_in": "DD-r²SCAN", "barrier_on_the_curves_eV": {"HSE06": 0.01, "DD-r²SCAN": 0.03, "HISS": 0.04, "r²SCAN": 0.01}, "Marcus's_barrier_eV": {"HSE06": 0.01, "DD-r²SCAN": 0.02, "HISS": 0.03, "r²SCAN": 0.01}, "emitted_light_eV": {"HSE06": 0.2, "DD-r²SCAN": 0.3, "HISS": 0.35}, "absorbed_light_that_frees_the_carrier_eV": {"HSE06": 1.88, "DD-r²SCAN": 1.94, "HISS": 2.19, "r²SCAN": 1.3}, "doubts_on_the_cross_section": "The coupling along the line is very weak, as it is where symmetry forbids it, so other vibrations, or a band just past the edge, may carry the capture.", "direct_multiphonon_cross_section_at_300_K_cm²": {"HSE06": 3.9e-19, "DD-r²SCAN": 2.4e-19, "HISS": 1.8e-19, "r²SCAN": 2.5e-19}, "its_range_among_the_hybrids_in_decades": 0.3, "in_HSE06": {"coupling_eV_per_u½Å": 0.0003, "coupling_taken_at": "Ir_Ti(+2)", "Sommerfeld_factor_at_300_K": 0.79, "coefficient_at_300_K_cm³_per_s": 2.8e-12, "cross_section_cm²": {"150 K": 4.8e-19, "450 K": 3.3e-19}, "its_activation_energy_near_300_K_eV": -0.01}}, "agreement_between_methods": {"the_level_lies": {"in the gap's lower half": "HSE06, DD-r²SCAN, HISS and r²SCAN"}, "the_lower_barrier_on_the_curves_is": {"the hole's": "HSE06, DD-r²SCAN, HISS and r²SCAN"}, "the_electron's_capture_is": {"inverted": "HSE06, DD-r²SCAN, HISS and r²SCAN"}, "the_hole's_capture_is": {"inverted": "HSE06, DD-r²SCAN and HISS", "not inverted": "r²SCAN"}, "range_of_λ_among_the_hybrids_as_percent_of_its_mean": 11}, "atoms_in_HSE06": {"orbital_that_takes_the_carrier": "By Löwdin's projections at x = 0.5 and one k-point, which can make like atoms differ, it has 57% on Ir1 (mostly d), 8% on O1 (mostly p), 8% on O2 (mostly p), 8% on O3 (mostly p) and 8% on O4 (mostly p), and 1% on the half of the atoms that is furthest from the defect.", "bonds_and_near_distances_that_change_most_Å_from_+2_to_+1": ["Ti1–O1 2.064 → 1.971", "Ti1–O2 2.062 → 1.971", "O3–Ti2 2.063 → 1.972", "O4–Ti2 2.062 → 1.972", "Ti4–O1 2.079 → 1.996", "Ti3–O2 2.078 → 1.996"], "columns": "atom | place at x = 0, in Å from the defect's middle | move to x = 1, in Å | moments at x = 0 and 1, in μB | Bader charges likewise", "nearest_atoms": ["Ir1 | 0.00 0.00 0.00 | 0.00 0.00 0.00 | 1.57 1.16 | 2.44 2.20", "O1 | -0.90 0.88 1.42 | -0.02 0.00 0.09 | 0.25 0.08 | -1.06 -1.12", "O2 | 0.88 -0.90 1.42 | 0.00 -0.02 0.09 | 0.25 0.08 | -1.06 -1.12", "O3 | -0.89 0.88 -1.42 | -0.02 0.00 -0.09 | 0.25 0.08 | -1.06 -1.12", "O4 | 0.88 -0.90 -1.42 | 0.00 -0.02 -0.09 | 0.25 0.08 | -1.06 -1.12", "O5 | 1.36 1.36 0.00 | -0.03 -0.03 0.00 | 0.11 0.21 | -1.11 -1.09", "O6 | -1.38 -1.38 0.00 | 0.01 0.01 0.00 | 0.08 0.13 | -1.13 -1.14", "Ti1 | 0.01 0.01 3.06 | 0.02 0.02 -0.05 | 0.01 0.00 | 2.45 2.46", "Ti2 | 0.01 0.01 -3.06 | 0.02 0.02 0.04 | 0.01 0.00 | 2.45 2.46", "Ti3 | 2.37 -2.34 1.47 | -0.06 0.04 -0.01 | 0.00 0.00 | 2.46 2.46", "Ti4 | -2.34 2.37 1.47 | 0.04 -0.06 0.00 | 0.00 0.00 | 2.46 2.46"]}, "curves_in_HSE06": {"columns": "x | Q in u½Å | the cell's energy in eV above its own minimum, of Ir_Ti(+2) | of Ir_Ti(+1). Brackets mark a point that the curve leaves out, as one charge's electrons are changing their state there or before it, and a dash one that wasn't obtained.", "points": ["-1.83 | -3.12 | 2.620 | –", "-1.38 | -2.36 | 1.421 | –", "-0.94 | -1.61 | 0.623 | (2.347)", "-0.49 | -0.83 | 0.156 | 1.381", "0.00 | 0.00 | 0.000 | 0.610", "0.25 | 0.43 | 0.038 | 0.340", "0.50 | 0.85 | 0.146 | 0.150", "0.75 | 1.28 | 0.323 | 0.037", "1.00 | 1.71 | 0.564 | 0.000", "1.48 | 2.53 | 1.215 | 0.141", "1.99 | 3.40 | (1.562) | 0.608", "2.50 | 4.26 | – | 1.411", "3.01 | 5.14 | – | 2.611"]}, "host_crystal": {"primitive_cell_Å": ["0.0000 0.0000 2.9532", "4.5962 0.0000 0.0000", "0.0000 4.5962 0.0000"], "supercell_matrix": [[3, 0, 2], [-3, 2, 0], [-3, 0, 2]], "nearest_image_Å": 12.8, "means_over_directions_in_r²SCAN": {"optical_permittivity": 7.0, "static_permittivity": 562.0, "mean_longitudinal_optical_phonon_meV": 95}, "masses_of_one_band_and_valley_in_HSE06": {"electron": {"density_of_states": 0.89, "harmonic_mean": 0.84}, "hole": {"density_of_states": 2.6, "harmonic_mean": 2.6}}}, "run_times": ["HSE06 relaxation and search for lower electronic states in our DFT code, 3 runs (144 atoms): 45 to 75 s each on one H100.", "HSE06 in our DFT code: both charges' relaxations, the points of both curves, and the searches for lower electronic states (144 atoms): 238 s on one H100.", "HSE06 relaxation of the perfect supercell, and band edges in the primitive cell, in our DFT code (144 atoms): 18 s on one H200.", "HSE06 electron–phonon couplings with the band edges in our DFT code (144 atoms): 151 s on one H100.", "DD-r²SCAN in our DFT code: both charges' relaxations, the points of both curves, and the searches for lower electronic states (144 atoms): 262 s on one H100.", "DD-r²SCAN relaxation of the perfect supercell, and band edges in the primitive cell, in our DFT code (144 atoms): 15 s on one H100.", "HISS in our DFT code: both charges' relaxations, the points of both curves, and the searches for lower electronic states (144 atoms): 383 s on one H100.", "HISS relaxation of the perfect supercell, and band edges in the primitive cell, in our DFT code (144 atoms): 29 s on one H100.", "r²SCAN in our DFT code: both charges' relaxations, the points of both curves, and the searches for lower electronic states (144 atoms): 2,491 s on 32 vCPUs (AMD EPYC).", "r²SCAN relaxation of the perfect supercell, and band edges in the primitive cell, in our DFT code (144 atoms): 21 s on 32 vCPUs (AMD EPYC 9755)."]}